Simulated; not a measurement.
{"formula": "YSc4", "space_group": "I4/mmm", "property": "electric field gradients and quadrupole couplings", "method": {"name": "r²SCAN", "program": "dft", "known_error": "In our tests on 74 crystals, none a known magnet or with a U, 83 quadrupole couplings lay typically 10% from the measured ones, but small ones can be far off, and in four salts with nearly degenerate d orbitals Fe's Mössbauer splittings were mostly 1.6 to 3 times too large."}, "notes": ["The gradients are for atoms at rest. Vzz is the tensor's principal value of largest size. A coupling is the size of eQVzz/h, for the isotope's tabulated quadrupole moment Q (Stone, IAEA, INDC(NDS)-0833, 2021). A site's number counts its element's sites in the structure's order.", "The remaining notes are on the crystal's structure and ground state.", "r²SCAN can give a metal moments that are too large, or that the real one lacks, and can choose the wrong order."], "caution": "Some of these results are doubtful; see the notes after them.", "structure": {"cell": {"a": 3.439, "c": 22.798}, "sites": [["Y", "2a", 0, 0, 0], ["Sc", "4e", 0, 0, 0.2033], ["Sc", "4e", 0, 0, 0.3926]], "relaxed_in": "r²SCAN", "starting_structure": "a calculated one from the Alexandria database"}, "values": {"sites": {"Y": {"Vzz_1e21_V_per_m2": -2.33, "asymmetry": 0.0}, "Sc1": {"Vzz_1e21_V_per_m2": 1.35, "asymmetry": 0.0, "Vzz_axis": "along c", "isotope": "45Sc", "quadrupole_coupling_size_MHz": 7.19, "highest_NQR_line_MHz": 1.54}, "Sc2": {"Vzz_1e21_V_per_m2": 0.7, "asymmetry": 0.0, "Vzz_axis": "along c", "isotope": "45Sc", "quadrupole_coupling_size_MHz": 3.71, "highest_NQR_line_MHz": 0.794}}}, "ground_state": {"method": "r²SCAN", "program": "dft", "energy_above_hull_meV_per_atom": 79, "magnetic_order": "ferrimagnetic"}, "notes_on_the_results": {"notes": ["At Y, a coarser mesh of k-points may change the gradient by up to a quarter, or by 0.04 × 10²¹ V/m² where it is small.", "The gradients are those of the magnetic state, whose order, uneven filling of the orbitals or slight distortion can give a site a gradient or an asymmetry that the structure's symmetry forbids. Where it makes a site's atoms differ, the largest is given. Vzz runs from +0.08 to +1.35 at Sc1 and from +0.24 to +0.70 at Sc2. An NQR line leaves out the hyperfine field of that order, which would split it.", "The remaining notes are on the crystal's structure and ground state.", "In its magnetic order, a distortion shifts atoms by up to 0.03 Å, which is averaged out in the structure that is given."]}, "run_times": {"this_property": ["r²SCAN single point with electric field gradients, 2 runs (5 atoms, spin-polarised): 48 s (1,600 k-points) and 86 s (3,125 k-points) on 16 vCPUs (Intel Xeon)."]}}